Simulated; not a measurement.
{"formula": "Y2Zn2Se", "space_group": "R-3m", "property": "electric field gradients and quadrupole couplings", "method": {"name": "r²SCAN", "program": "dft", "known_error": "In our tests on 74 crystals, 83 quadrupole couplings of various elements lay typically 10% from the measured ones, and within 25% four times in five, though small ones can be far off."}, "notes": ["The gradients are for atoms at rest. Vzz is the tensor's principal value of largest size. A coupling is the size of eQVzz/h, for the isotope's tabulated quadrupole moment Q (Stone, IAEA, INDC(NDS)-0833, 2021)."], "caution": "Some of these results are doubtful; see the notes after them.", "values": {"sites": {"Y": {"Vzz_1e21_V_per_m2": -0.73, "asymmetry": 0.0}, "Zn": {"Vzz_1e21_V_per_m2": 0.39, "asymmetry": 0.0, "Vzz_axis": "along c", "isotope": "67Zn", "quadrupole_coupling_size_MHz": 1.15, "highest_NQR_line_MHz": 0.346}, "Se": {"Vzz_1e21_V_per_m2": -2.3, "asymmetry": 0.0}}}, "structure": {"cell": {"a": 4.104, "c": 22.748}, "sites": [["Y", "6c", 0, 0, 0.4099], ["Zn", "6c", 0, 0, 0.1716], ["Se", "3a", 0, 0, 0]], "relaxed_in": "r²SCAN", "starting_structure": "a calculated one from the Alexandria database"}, "ground_state": {"method": "r²SCAN", "program": "dft", "energy_above_hull_meV_per_atom": 16, "magnetic_order": "none"}, "notes_on_the_results": {"notes": ["At Zn, a coarser mesh of k-points changes the gradient by 17%.", "At Y and Se, a coarser mesh of k-points may change the gradient by up to a quarter, or by 0.04 × 10²¹ V/m² where it is small."]}, "run_times": {"this_property": ["r²SCAN single point with electric field gradients (5 atoms, 4,000 k-points): 12 s on 16 vCPUs (AMD EPYC).", "r²SCAN single point with electric field gradients (5 atoms, 2,048 k-points): 20 s on 4 vCPUs (AMD EPYC).", "Together these used 4.5 vCPU-minutes."]}}